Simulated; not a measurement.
{"formula": "KYGeS4", "space_group": "P2_1", "property": "phonon spectrum", "method": {"name": "harmonic phonons by finite displacements in r²SCAN+rVV10", "program": "The DFT code for the forces and phonopy 4.13 for the interpolation, with our own scripts for the force constants and sums", "known_error": "In our tests of r²SCAN on insulators without moments, the highest optical frequency at Γ, without any longitudinal shift, was typically 1.3% from the measured one (91 crystals) and the entropy at 298 K 1.2% (62), with nine in ten within about 6 and 4%, but one soft polar mode was 30% too low."}, "notes": ["The force constants are from frozen waves at 8 distinct wavevectors, on a superlattice that is at least 12 Å across.", "The LO–TO splitting is from Born charges and ε∞ found by perturbation theory with r²SCAN.", "The optical frequencies at Γ are without the shift of the longitudinal modes.", "The sums over the modes are given whether or not the crystal survives to each temperature, and leave out anharmonicity and thermal expansion.", "An instability between the calculated wavevectors could be missed, as could a weak one to a uniform strain.", "The Debye temperature is that of a Debye spectrum with the same mean frequency, and can lie far from the usual one, which rests on the sound waves.", "The dispersion's lines are in the reciprocal axes of the conventional cell, and run from Γ up to the wave that doubles the primitive cell. A point with * is interpolated, which is least sure for the lowest branches, and can make a real mode imaginary. At ζ = 0 the longitudinal modes have their shift for that direction.", "Wavevectors q are in the reciprocal axes of the conventional cell.", "The remaining notes are on the crystal's structure and ground state.", "The gap in r²SCAN+rVV10 is typically 20 to 30% too narrow, by our tests."], "values": {"has_imaginary_modes": false, "highest_frequency_cm-1": 448, "optical_frequencies_at_gamma_cm-1": [74, 77, 80, 81, 90, 92, 97, 106, 112, 115, 124, 130, 134, 137, 141, 149, 154, 162, 166, 178, 187, 199, 202, 211, 223, 235, 240, 254, 255, 266, 282, 380, 382, 384, 388, 409, 415, 425, 427], "highest_longitudinal_frequency_at_gamma_cm-1": 448, "frequencies_at_zone_boundary_cm-1": {"q = (0, 0, 1/2)": [26, 32, 52, 64, 69, 84, 87, 92, 93, 106, 108, 110, 112, 124, 125, 131, 143, 146, 150, 152, 163, 166, 177, 185, 200, 203, 211, 222, 235, 241, 255, 263, 267, 288, 380, 383, 385, 388, 409, 422, 430, 432], "q = (1/2, 0, 1/2)": [43, 50, 52, 59, 76, 81, 90, 95, 96, 107, 111, 111, 116, 120, 127, 129, 136, 142, 146, 148, 156, 177, 181, 194, 197, 206, 213, 222, 241, 243, 246, 263, 279, 283, 380, 381, 385, 386, 408, 412, 429, 448], "q = (0, 1/2, 0)": [51, 51, 57, 57, 79, 79, 84, 84, 96, 96, 106, 106, 126, 126, 135, 135, 142, 142, 159, 159, 171, 171, 188, 188, 215, 215, 218, 218, 237, 237, 251, 251, 268, 268, 378, 378, 398, 398, 418, 418, 423, 423], "q = (0, 1/2, 1/2)": [54, 54, 61, 61, 83, 83, 85, 85, 95, 95, 109, 109, 123, 123, 132, 132, 143, 143, 160, 160, 171, 171, 186, 186, 215, 215, 220, 220, 236, 236, 250, 250, 266, 266, 379, 379, 398, 398, 415, 415, 426, 426], "q = (1/2, 0, 0)": [56, 57, 66, 69, 74, 80, 81, 84, 94, 102, 107, 110, 118, 125, 127, 131, 134, 140, 145, 148, 158, 175, 178, 194, 195, 210, 213, 223, 235, 243, 245, 268, 284, 287, 380, 381, 385, 386, 409, 412, 436, 440], "q = (1/2, 1/2, 1/2)": [59, 59, 69, 69, 82, 82, 87, 87, 105, 105, 110, 110, 118, 118, 125, 125, 141, 141, 153, 153, 184, 184, 199, 199, 205, 205, 215, 215, 236, 236, 251, 251, 266, 266, 378, 378, 397, 397, 411, 411, 431, 431], "q = (1/2, 1/2, 0)": [62, 62, 70, 70, 79, 79, 91, 91, 100, 100, 108, 108, 116, 116, 131, 131, 139, 139, 155, 155, 184, 184, 197, 197, 204, 204, 214, 214, 238, 238, 252, 252, 266, 266, 377, 377, 398, 398, 412, 412, 429, 429]}, "dispersion_cm-1": {"(ζ, 0, 0)": {"ζ = 0": [0, 0, 0, 74, 77, 80, 84, 90, 92, 97, 106, 112, 115, 124, 131, 134, 137, 142, 149, 155, 162, 178, 181, 188, 199, 202, 213, 224, 235, 253, 254, 266, 276, 298, 380, 384, 384, 388, 409, 415, 427, 441], "ζ = 1/4*": [31, 35, 60, 73, 75, 78, 83, 85, 95, 99, 102, 108, 120, 124, 127, 132, 136, 143, 146, 159, 164, 165, 179, 190, 199, 207, 213, 222, 239, 243, 249, 270, 278, 294, 380, 382, 384, 387, 409, 414, 431, 441], "ζ = 1/2": [56, 57, 66, 69, 74, 80, 81, 84, 94, 102, 107, 110, 118, 125, 127, 131, 134, 140, 145, 148, 158, 175, 178, 194, 195, 210, 213, 223, 235, 243, 245, 268, 284, 287, 380, 381, 385, 386, 409, 412, 436, 440]}, "(0, ζ, 0)": {"ζ = 0": [0, 0, 0, 76, 77, 81, 81, 89, 92, 97, 112, 115, 118, 126, 130, 134, 137, 141, 149, 154, 162, 166, 180, 187, 201, 211, 219, 223, 240, 248, 255, 260, 267, 282, 382, 383, 388, 400, 415, 415, 425, 427], "ζ = 1/4*": [24, 30, 53, 73, 79, 79, 82, 84, 89, 96, 107, 113, 122, 127, 130, 136, 138, 144, 155, 160, 165, 167, 180, 188, 205, 210, 218, 224, 238, 245, 253, 258, 266, 276, 380, 380, 393, 401, 415, 416, 424, 425], "ζ = 1/2": [51, 51, 57, 57, 79, 79, 84, 84, 96, 96, 106, 106, 126, 126, 135, 135, 142, 142, 159, 159, 171, 171, 188, 188, 215, 215, 218, 218, 237, 237, 251, 251, 268, 268, 378, 378, 398, 398, 418, 418, 423, 423]}, "(0, 0, ζ)": {"ζ = 0": [0, 0, 0, 74, 77, 80, 81, 90, 92, 97, 106, 112, 115, 124, 130, 134, 140, 149, 154, 160, 162, 166, 178, 188, 199, 202, 211, 224, 235, 241, 254, 263, 266, 288, 380, 384, 384, 388, 409, 422, 427, 435], "ζ = 1/4*": [17, 21, 35, 68, 75, 81, 85, 90, 93, 102, 107, 110, 114, 123, 131, 131, 140, 148, 153, 156, 163, 165, 178, 186, 200, 202, 211, 223, 235, 241, 254, 263, 267, 288, 380, 383, 385, 388, 409, 422, 428, 434], "ζ = 1/2": [26, 32, 52, 64, 69, 84, 87, 92, 93, 106, 108, 110, 112, 124, 125, 131, 143, 146, 150, 152, 163, 166, 177, 185, 200, 203, 211, 222, 235, 241, 255, 263, 267, 288, 380, 383, 385, 388, 409, 422, 430, 432]}}, "density_of_states": {"bin_width_cm-1": 25, "percent_of_modes": [0, 3, 7, 13, 10, 11, 7, 7, 9, 6, 6, 2, 0, 0, 0, 10, 5, 4]}, "mean_frequency_cm-1": 200, "mean_frequency_by_element_cm-1": {"K": 99, "Y": 138, "Ge": 217, "S": 236}, "debye_temperature_of_the_mean_frequency_K": 383, "widest_gap_cm-1": 79, "branch_groups": [{"branches": 28, "range_cm-1": [0, 225], "kinetic_energy_percent": {"S": 46, "K": 21, "Y": 19, "Ge": 13}}, {"branches": 6, "range_cm-1": [232, 298], "kinetic_energy_percent": {"S": 85}}, {"branches": 4, "range_cm-1": [377, 401], "kinetic_energy_percent": {"S": 84, "Ge": 15}}, {"branches": 4, "range_cm-1": [408, 448], "kinetic_energy_percent": {"S": 67, "Ge": 32}}], "zero_point_energy_meV_per_atom": 37.1, "vibrational_free_energy_meV_per_atom": {"50 K": 37, "100 K": 33, "200 K": 15, "298 K": -13, "600 K": -141, "1000 K": -368}, "vibrational_entropy_J_per_K_mol_atoms": {"50 K": 3.6, "100 K": 10.8, "200 K": 23.0, "298 K": 31.6, "600 K": 48.2, "1000 K": 60.7}, "isochoric_heat_capacity_J_per_K_mol_atoms": {"50 K": 6.9, "100 K": 14.2, "200 K": 20.5, "298 K": 22.7, "600 K": 24.3, "1000 K": 24.7}, "isochoric_specific_heat_at_298_K_J_per_g_K": 0.482, "mean_on_site_force_constant_N_per_m": {"K": 25, "Y": 122, "Ge": 287, "S": 129}, "rms_displacement_along_one_axis_at_298_K_Å": {"K": 0.164, "Y": 0.103, "Ge": 0.101, "S": 0.115}, "rms_displacement_along_one_axis_at_0_K_Å": {"K": 0.07, "Y": 0.042, "Ge": 0.042, "S": 0.056}, "rms_displacement_by_axis_at_298_K_Å": {"K": {"a": 0.175, "b": 0.182, "c": 0.126}, "Y": {"a": 0.093, "b": 0.104, "c": 0.109}, "Ge": {"a": 0.091, "b": 0.101, "c": 0.108}, "S": {"a": 0.108, "b": 0.121, "c": 0.115}}}, "structure": {"cell": {"a": 6.462, "b": 6.639, "c": 8.515, "beta": 107.81}, "sites": [["K", "2a", 0.2393, 0, 0.4375], ["Y", "2a", 0.2698, 0.0158, 0.9476], ["Ge", "2a", 0.2782, 0.4812, 0.1777], ["S", "2a", 0.0667, 0.4173, 0.9247], ["S", "2a", 0.0764, 0.4787, 0.3411], ["S", "2a", 0.4717, 0.7417, 0.7773], ["S", "2a", 0.4859, 0.752, 0.2057]], "relaxed_in": "r²SCAN+rVV10", "starting_structure": "a calculated one from the Materials Project"}, "ground_state": {"method": "r²SCAN+rVV10", "program": "dft", "energy_above_hull_meV_per_atom": 0, "magnetic_order": "none"}, "notes_on_the_results": {"notes": ["The zone's boundary is listed only where a wave doubles the cell. The softest mode there has 42% of its kinetic energy on S, 31% on Y and 25% on Ge, and moves the atoms mostly along b."]}, "run_times": {"this_property": ["r²SCAN+rVV10 single point (14 atoms, 48 k-points): 25 s on 4 vCPUs (AMD EPYC).", "r²SCAN+rVV10 single point, 189 runs: from 7 s (14 atoms, 48 k-points) to 39 s (28 atoms, 24 k-points) on 16 vCPUs, summing to 45 min.", "r²SCAN DFPT permittivity and Born charges with their ground state (14 atoms, 48 k-points, further k-points of its own for the field's response): 24 s on 16 vCPUs (AMD EPYC).", "phonopy, phonon spectrum and thermal properties from given force constants (14 atoms): 3 s on 4 vCPUs (AMD EPYC).", "phonopy, phonon density of states from given force constants (14 atoms): 3 s on 4 vCPUs (AMD EPYC).", "phonopy, phonon dispersion from given force constants (14 atoms): 2 s on 4 vCPUs (AMD EPYC).", "Together these used 12 vCPU-hours."]}}